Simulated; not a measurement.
{"formula": "HfZrPd", "space_group": "P4/mmm", "property": "Bader charges", "method": {"name": "r²SCAN, with Bader's analysis of the density", "program": "our DFT code", "known_error": "In our tests on over 100 crystals, our DFT code's and VASP's mean charges of an element differed by 0.01 e in the median, and by about 0.3 e at most, in perchlorates, where our DFT code's match a calculation with all the electrons."}, "notes": ["Sites are numbered by element in the order of the structure's list, and are given only where an element's atoms differ by 0.05 e or more.", "A Bader charge is not an oxidation state: in a salt it's usually smaller, and in an alloy it also counts how the atoms share the space.", "Our own script averages the atoms' charges, and gives any maximum of the density on a bond between two like atoms of a non-metal or metalloid to those atoms.", "Electrons between the atoms, as in an electride, count as an atom's unless the density has a maximum there.", "The values leave out spin–orbit coupling."], "caution": "Some of these results are doubtful; see the notes after them.", "structure": {"cell": {"a": 3.305, "c": 10.788}, "sites": [["Hf", "2g", 0, 0, 0.3449], ["Zr", "2h", 0.5, 0.5, 0.1596], ["Pd", "1a", 0, 0, 0], ["Pd", "1d", 0.5, 0.5, 0.5]], "relaxed_in": "r²SCAN", "starting_structure": "a calculated one from the Open Quantum Materials Database"}, "values": {"mean_charges_e": {"Hf": null, "Zr": null, "Pd": -1.52}, "charges_of_unlike_sites_e": {"Pd1": -1.47, "Pd2": -1.58}, "mean_basin_volumes_Å3": {"Hf": 18.1, "Zr": 16.9, "Pd": 22.9}, "electrons_outside_the_atoms_per_formula_unit": null}, "ground_state": {"method": "r²SCAN", "program": "our DFT code", "energy_above_hull_meV_per_atom": 0, "magnetic_order": "none"}, "notes_on_the_results": {"notes": ["The density has maxima away from the nuclei, whose 0.22 electrons per formula unit belong to no atom.", "Some are so faint that a small change of the density could remove them. Hf has +0.77 e with them and about +0.66 without and Zr has +0.98 e with them and about +0.87 without, so these charges are not settled."]}, "run_times": {"this_property": ["Our DFT code, r²SCAN single point with Bader charges (6 atoms, 726 k-points): 54 s on 4 vCPUs (Intel Xeon)."]}}